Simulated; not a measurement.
{"step": "CH3CCH* → CH2CCH* + H*", "face": "IrAl(110)", "about": "Part of a network of reactions for the thermal atomic layer deposition of IrAl on itself. The slab was cut from the crystal at rev-vdW-DF2's lattice (a = 3.006 Å), and is 6.5 Å thick, with its lowest 50% of atoms held and Al and Ir outermost. In rev-vdW-DF2 it had the lowest surface energy, by only 1 to 3%, of 8 endings of 5 low-index faces that aren't polar, each in its smallest cell, at chemical potentials midway between those of the film's equilibria with its two neighbouring solids. In rev-vdW-DF2's tests of this slab with Cl, CO and an adatom, a finer k-mesh than the energies' moved an energy of adsorption by up to 0.04 eV (2.2%), a wider cell (where the site was the same) by 0.02 eV (1.0%), and more held layers by 0.08 eV (4.1%), where the percentages are of those energies' mean size.", "method": "Plane-wave PAW DFT in our DFT code. rev-vdW-DF2 made the structures and vibrations, from starts that learned potentials proposed, and r²SCAN+rVV10, optB88-vdW and RPBE are single points on those structures. optB88-vdW is close kin to rev-vdW-DF2, so their agreement shows little, and RPBE has no dispersion, so it binds large fragments too weakly. A star marks what is adsorbed. Each fragment is alone in its cell on a clean face, where a film that grows is crowded and rough. Energies are electronic, with no zero-point energy unless they say so. The slab is Al32Ir32, with its lowest 32 atoms held, in a cell of 1.02 nm² by 22.5 Å, with a dipole correction. Its k-mesh is 2×2 shifted for structures and 3×3 for energies, which are extrapolated from a Gaussian smearing of 0.2 eV. Each energy had a search for lower electronic states. rev-vdW-DF2's also tested for a magnet, and the other methods have spin only where it found one. Wavenumbers are with the slab held still, so by the reduced mass the stretch of a bond to one of its atoms is too low, by up to about half where that atom is much the lighter. Reactants and products are each at their lowest found, and apart, from runs that aren't among those timed here. Free molecules and solids were relaxed in rev-vdW-DF2 too, in cells and meshes of their own, and each method has one cutoff for them and the slab. Atoms count as bonded within 1.22 times the sum of their covalent radii plus 0.1 Å, and hollows of different stacking aren't told apart.", "search": "The learned potential PET-MAD began 18 scans and 40 guesses with the bonds half made, and refined the lowest, which it also tried at 24 other places. Another learned potential climbed from 32 copies of the lowest tops. DFT tried 3 of the lowest paths, and a lower one may exist. Moves between sites and conformers are taken to be faster than the step. One calculator jumped between all these structures, which is the likely cause of any warning on its trajectory's energy.", "known_errors": ["Against 15 barriers of small molecules on Ru, Rh, Ir and NiAl, derived from measurements (three are those of functionals that match molecular beams, one of them RPBE), the mean absolute error was 0.41 eV (46% of the mean size) in rev-vdW-DF2, 0.50 (55%) in r²SCAN+rVV10, 0.35 (39%) in optB88-vdW and 0.16 (18%) in RPBE. On average rev-vdW-DF2 put the 7 from the gas 0.56 eV (77%) too low, the 5 splittings on the surface 0.29 eV (31%) too low and the 3 recombinations 0.28 eV (22%) too high. In rev-vdW-DF2, 29 differences between them of over 0.2 eV (0.87 on average) were 58% off, and 86% had the right sign. So rev-vdW-DF2 missed our pass mark (0.2 eV and 25%, with differences under 50% off and 85% right in sign). RPBE met it. Trends between faces are barely tested. No measured case had a halogen, a precursor or a large ligand, or was on Mo or a silicide.", "A random 162 steps were searched again on PET-MAD alone, about three times as hard and from another seed. In rev-vdW-DF2 its top was over 0.1 eV lower (about 14% of a typical barrier) in 24, and that much higher in 11. Only 10 of the lower ones were converged saddles that lead to the products, and those were at most 0.5 eV lower.", "As a test of the program alone, VASP made r²SCAN+rVV10 single points on the same structures for 1099 steps of smaller fragments without spin. Its barriers differed from our DFT code's by a mean 0.004 eV (0.6% of their mean size), and by at most 0.03."], "outcome": "The top is a saddle that was converged on DFT's forces, with a negative curvature along its mode. DFT relaxations from its two sides gave the structures before and after it. Those could stop at 0.05 eV/Å, so either may be a shelf and no true minimum.", "top_above_the_reactants_eV": {"rev-vdW-DF2": 1.1, "r²SCAN+rVV10": 1.03, "optB88-vdW": 1.22, "RPBE": 1.22, "range": "0.19 eV, 17% of their mean size (0.19 eV without RPBE)"}, "top_above_the_free_molecule_eV": {"rev-vdW-DF2": -1.59, "r²SCAN+rVV10": -2.0, "optB88-vdW": -1.33, "RPBE": -0.6, "range": "1.40 eV, 101% of their mean size (0.67 eV without RPBE)", "signs": "agree"}, "reaction_energy_eV": {"rev-vdW-DF2": 0.04, "r²SCAN+rVV10": -0.04, "optB88-vdW": 0.13, "RPBE": 0.16, "range": "0.20 eV, of values near zero (0.17 eV without RPBE)", "signs": "differ"}, "rates": {"about": "By transition-state theory, at kT/h over the highest in free energy of the top and the two sides, with no tunnelling, diffusion or count of equivalent paths. Where two fragments meet, a constant is per site, and is to be multiplied by both coverages. The adsorbate's atoms vibrate harmonically on a rigid slab, with imaginary modes and those under 50 cm⁻¹ raised to that, which understates the entropy of what is loosely bound.", "°C": [200, 300, 400], "forward": {"rev-vdW-DF2_zero_point_change_to_the_top_eV": -0.14, "rev-vdW-DF2_prefactor_over_the_top_at_300_°C_per_s": "3.3e+12", "log10_rate_constant_per_s": {"rev-vdW-DF2": [2.3, 4.2, 5.4], "r²SCAN+rVV10": [3.1, 4.8, 6.0], "optB88-vdW": [1.0, 3.1, 4.5], "RPBE": [1.0, 3.1, 4.5], "range": [2.1, 1.7, 1.5], "range_without_RPBE": [2.1, 1.7, 1.5]}}, "backward": {"rev-vdW-DF2_zero_point_change_to_the_top_eV": -0.01, "rev-vdW-DF2_prefactor_over_the_top_at_300_°C_per_s": "3.5e+12", "log10_rate_constant_per_s": {"rev-vdW-DF2": [1.4, 3.4, 4.7], "r²SCAN+rVV10": [1.3, 3.2, 4.6], "optB88-vdW": [1.0, 3.1, 4.5], "RPBE": [1.3, 3.3, 4.7], "range": [0.4, 0.3, 0.2], "range_without_RPBE": [0.4, 0.3, 0.2]}}, "from_the_gas": {"about": "Of an ideal gas that is trapped at every collision, and then either leaves or takes this step, on 15 sites a nm².", "collisions_per_site_and_s_at_10_Pa": [13000.0, 12000.0, 11000.0], "log10_chance_per_collision": {"rev-vdW-DF2": [0.0, 0.0, 0.0], "r²SCAN+rVV10": [0.0, 0.0, 0.0], "optB88-vdW": [0.0, 0.0, 0.0], "RPBE": [0.0, -0.1, -0.3], "range": [0.0, 0.1, 0.3], "range_without_RPBE": [0.0, 0.0, 0.0]}}}, "in_rev-vdW-DF2": {"apart": {"CH3CCH*": "C to 2 Al and 1 Ir (×2)", "CH2CCH*": "C to 2 Al and 1 Ir (×2); C to 1 Ir", "H*": "H to 1 Ir"}, "along_the_path": {"before": {"eV_against_the_top_on_the_structures_mesh": -1.15, "parting_C4–H6_Å": 1.09, "bonded": "C to 2 Al and 1 Ir (×2)"}, "top": {"eV_against_the_top_on_the_structures_mesh": 0.0, "parting_C4–H6_Å": 1.58, "bonded": "C to 2 Al and 1 Ir (×2); C to 1 Ir; H to 1 Ir"}, "after": {"eV_against_the_top_on_the_structures_mesh": -0.19, "parting_C4–H6_Å": 2.2, "bonded": "C to 2 Al and 1 Ir (×2); C to 1 Ir; H to 1 Ir"}}, "at_the_top": {"bonds_to_the_slab_Å": {"C1–Ir(s)": [2.08], "C1–Al(s)": [2.37, 2.37], "C3–Ir(s)": [2.08], "C3–Al(s)": [2.3, 2.3], "C4–Ir(s)": [2.27], "H6–Ir(s)": [1.69]}, "own_bonds_Å": {"C1–H2": 1.1, "C1–C3": 1.38, "C3–C4": 1.43, "C4–H5": 1.09, "C4–H7": 1.09}, "bader_charge_e": -0.85, "bader_charges_e": {"C1": -0.38, "H2": 0.07, "C3": -0.6, "C4": -0.04, "H5": 0.08, "H6": -0.07, "H7": 0.08}, "work_function_eV": {"clean": 5.22, "with_it": 4.34}, "d_band_centre_of_the_bonded_atoms_when_clean_eV": -1.69, "largest_move_of_a_slab_atom_Å": 0.2, "wavenumbers_cm-1": "786i 146 252 278 302 383 401 464 624 818 854 947 1041 1075 1114 1388 1502 1843 2990 2994 3076", "structure_Å": "C1 0.00 0.00 1.40; H2 -0.36 0.25 2.41; C3 1.13 -0.80 1.36; C4 2.09 -1.48 2.17; H5 2.84 -0.88 2.69; H6 3.16 -2.23 1.28; H7 1.77 -2.39 2.68; Al(s) -0.35 -1.80 -0.09; Al(s) 1.58 0.93 -0.09; Ir(s) -1.10 0.78 -0.19; Ir(s) 2.35 -1.66 -0.08"}}, "notes": ["No barrier was sought between the gas and its adsorbed state."], "run_times": ["a search for a fragment's poses with the learned potential PET-MAD (71 atoms): 292 s on 16 vCPUs (AMD EPYC).", "a search for a step's saddles with the learned potential PET-MAD (71 atoms): 890 s on 16 vCPUs (AMD EPYC).", "rev-vdW-DF2 search for a saddle and its ends in our DFT code, with the learned potential PET-MAD choosing the steps (71 atoms): 542 s on 16 vCPUs (Intel Xeon).", "rev-vdW-DF2 relaxation of a slab in our DFT code (64 atoms): 18 s on 16 vCPUs (AMD EPYC).", "rev-vdW-DF2 single point on a slab in our DFT code, with a search for lower electronic states, 3 runs (64 to 71 atoms): 18 to 173 s each on 16 vCPUs (AMD EPYC).", "r²SCAN+rVV10 single point on a slab in our DFT code, with a search for lower electronic states, 2 runs (64 to 71 atoms): 67 to 72 s each on 16 vCPUs (AMD EPYC).", "optB88-vdW single point on a slab in our DFT code, with a search for lower electronic states, 2 runs (64 to 71 atoms): 24 to 33 s each on 16 vCPUs (AMD EPYC).", "RPBE single point on a slab in our DFT code, with a search for lower electronic states, 2 runs (64 to 71 atoms): 18 to 25 s each on 16 vCPUs (AMD EPYC).", "searches for saddles and their ends with a learned potential, and not DFT (71 atoms): 5 s on one shared H100.", "rev-vdW-DF2 force constants of an adsorbate by finite differences in our DFT code, 2 runs (71 atoms): 155 to 314 s each on 16 vCPUs (AMD EPYC, Intel Xeon)."]}